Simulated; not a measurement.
{"formula": "Pd2Cu2P", "space_group": "Ccc2", "property": "orbital make-up of the electronic states", "method": {"name": "r²SCAN, with Löwdin's projections of the states", "program": "our DFT code", "known_error": "In our tests on 61 crystals, our DFT code and VASP agreed within 0.05 eV on a centre and 1 point on a share nine times in ten, but another choice of orbitals often changes a share by 10 to 60% of itself, and typically moves a centre by 0.1 eV, or by 0.3 for an early metal's d and 0.7 for a metal's p."}, "notes": ["Our DFT code projects the states on free atoms' orbitals, made orthogonal by Löwdin's method, and our own script averages over energy, so counts and shares are approximate.", "A shell's centre is the mean energy of the middle 80% of its filled states, over all its element's atoms, and its marks are the means around their 10% and 90% points. Its count includes its share of the bonds, so a formally empty shell has one too.", "Energies are from the Fermi level, and states are counted down to −12 eV, or −17 for P 3p. A shell may have gaps between its marks, so its centre is a mean and needn't be a level. Weight in a distant band can pull a mark far out, and the centre too.", "Densities of states are of both spins, and are converged to about 5%, except beside narrow peaks and in dips. Those at the Fermi level are averaged over about 0.1 eV, so beside a steep edge they take in its tail.", "The rest of the states lies in shells that aren't named, such as most elements' outer s, or in no orbital, as between the atoms. Most metals' empty p shells aren't projected on, so their neighbours' counts and shares take in part of that weight."], "values": {"filled_shells": {"Pd 4d": {"electrons_per_atom": 9.3, "centre_eV": -3.08, "lower_mark_eV": -5.3, "upper_mark_eV": -1.3}, "Cu 3d": {"electrons_per_atom": 9.7, "centre_eV": -2.96, "lower_mark_eV": -4.4, "upper_mark_eV": -1.7}, "P 3p": {"electrons_per_atom": 3.9, "centre_eV": -5.13, "lower_mark_eV": -7.2, "upper_mark_eV": -0.7}}, "states_at_the_fermi_level_per_eV_per_atom": 0.35, "mean_states_per_eV_per_atom_in_ranges_from_the_fermi_level": {"−1.5 to 0 eV": 0.66, "−0.3 to 0 eV": 0.4, "0 to 0.3 eV": 0.28, "0 to 1.5 eV": 0.17}, "shares_at_the_fermi_level_percent": {"Pd 4d": 33, "P 3p": 29, "Cu 3d": 17, "the rest": 21}, "states_at_the_fermi_level_per_eV_per_atom_of_its_element": {"Pd 4d": 0.29, "Cu 3d": 0.15, "P 3p": 0.51}}, "structure": {"cell": {"a": 6.892, "b": 7.212, "c": 5.46}, "sites": [["Pd", "8d", 0.2028, 0.0524, 0], ["Cu", "8d", 0.0486, 0.3035, 0.3235], ["P", "4c", 0.25, 0.25, 0.6553]], "relaxed_in": "r²SCAN", "starting_structure": "a calculated one from the Materials Project"}, "ground_state": {"method": "r²SCAN", "program": "our DFT code", "energy_above_hull_meV_per_atom": 6, "magnetic_order": "none"}, "notes_on_the_results": {"notes": ["Within 1.5 eV of the Fermi level the density of states, per eV and atom and averaged over about 0.1 eV, is highest (1.41) at −1.45 eV. Within 1.5 eV of the Fermi level it is lowest (0.045) at +0.85 eV."]}, "run_times": {"this_property": ["Our DFT code, r²SCAN single point with density of states (10 atoms, 7×7×7 k-mesh, 2,028-point k-mesh for the density of states): 42 s on 16 vCPUs (AMD EPYC)."]}}